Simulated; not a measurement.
{"formula": "RbTl(SeH)2", "space_group": "I4/m", "property": "Bader charges", "method": {"name": "r²SCAN+rVV10, with Bader's analysis of the density", "program": "our DFT code", "known_error": "In our tests on over 100 crystals, our DFT code's and VASP's mean charges of an element differed by 0.01 e in the median, and by about 0.3 e at most, in perchlorates, where our DFT code's match a calculation with all the electrons."}, "notes": ["A Bader charge is not an oxidation state: in a salt it's usually smaller, and in an alloy it also counts how the atoms share the space.", "Our own script averages the atoms' charges, and gives any maximum of the density on a bond between two like atoms of a non-metal or metalloid to those atoms.", "The values leave out spin–orbit coupling.", "The remaining notes are on the crystal's structure and ground state.", "The gap in r²SCAN+rVV10 is typically 20 to 30% too narrow, by our tests.", "With spin–orbit coupling a gap in r²SCAN+rVV10 is usually too narrow, so it needn't be nearer the real one than the gap without."], "values": {"mean_charges_e": {"Rb": 0.81, "Tl": 0.55, "H": -0.11, "Se": -0.57}, "mean_basin_volumes_Å3": {"Rb": 26.3, "Tl": 32.0, "H": 6.8, "Se": 33.7}}, "structure": {"cell": {"a": 7.863, "c": 9.012}, "sites": [["Rb", "4d", 0, 0.5, 0.25], ["Tl", "4e", 0, 0, 0.2218], ["H", "8h", 0.2432, 0.4131, 0], ["Se", "8h", 0.2239, 0.7543, 0]], "relaxed_in": "r²SCAN+rVV10", "starting_structure": "a calculated one, made by putting other elements into a structure from the Materials Project or the Crystallography Open Database and relaxing it with the learned potential PET-OMat"}, "ground_state": {"method": "r²SCAN+rVV10", "program": "our DFT code", "energy_above_hull_meV_per_atom": 10, "magnetic_order": "none"}, "run_times": {"this_property": ["Our DFT code, r²SCAN+rVV10 single point with Bader charges (12 atoms, 128 k-points): 22 s on 4 vCPUs (Intel Xeon)."]}}